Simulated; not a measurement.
{"formula": "Sr2HfS4", "space_group": "Pbam", "property": "dielectric response", "method": {"name": "r²SCAN perturbation theory for the field, and r²SCAN+rVV10 finite displacements for the vibrations, at 0 K", "program": "dft"}, "notes": ["The indices and the reflectance, at normal incidence, hold well below the gap and above the vibrations, and the polarisability is by Clausius and Mossotti's relation. A single permittivity is a mean over directions, and the single index and the reflectance follow from the mean electronic permittivity. The principal indices are listed lowest first, and the birefringence is their spread.", "Tensors have x along a and y in the plane of a and b, and a Born tensor is that of the atom at its site's listed position, with a row for each direction of the field. An element's sites are numbered in the structure's order.", "The listed frequencies are harmonic, at Γ and transverse, with each degenerate set given once. Stability away from Γ wasn't calculated.", "The values leave out spin–orbit coupling.", "The remaining notes are on the crystal's structure and ground state.", "The gap in r²SCAN+rVV10 is typically 20 to 30% too narrow, by our tests."], "structure": {"cell": {"a": 7.314, "b": 11.854, "c": 3.977}, "sites": [["Sr", "4g", 0.089, 0.3194, 0], ["Hf", "2b", 0, 0, 0.5], ["S", "4g", 0.2208, 0.0505, 0], ["S", "4h", 0.1231, 0.8033, 0.5]], "relaxed_in": "r²SCAN+rVV10", "starting_structure": "a calculated one from the Alexandria database"}, "values": {"static_permittivity": 39.7, "electronic_permittivity": 5.44, "ionic_permittivity": 34.2, "refractive_index": 2.33, "principal_refractive_indices": [2.244, 2.309, 2.44], "birefringence": 0.196, "reflectance_below_the_gap": 0.16, "electronic_polarisability_Å3_per_formula_unit": 24.6, "static_permittivity_tensor": [[11.4, 0, 0], [0, 13.1, 0], [0, 0, 94.6]], "electronic_permittivity_tensor": [[5.04, 0, 0], [0, 5.33, 0], [0, 0, 5.95]], "born_charges_e": [{"site": "Sr", "mean": 2.46, "tensor": [[2.88, 0.35, 0], [0.64, 2.37, 0], [0, 0, 2.12]]}, {"site": "Hf", "mean": 5.03, "tensor": [[3.28, -0.52, 0], [-0.52, 4.92, 0], [0, 0, 6.88]]}, {"site": "S1", "mean": -2.58, "tensor": [[-2.43, -0.34, 0], [-0.35, -1.84, 0], [0, 0, -3.46]]}, {"site": "S2", "mean": -2.39, "tensor": [[-2.1, 0.36, 0], [0.5, -2.99, 0], [0, 0, -2.1]]}], "infrared_active_frequencies_cm-1": [34, 64, 80, 89, 104, 121, 144, 170, 203, 205, 219, 233, 241, 257, 269, 289, 320], "permittivity_that_each_adds": [25.1, 0.12, 0.03, 0.1, 0.34, 0.34, 4.14, 0.69, 0.62, 0.7, 0.43, 0.84, 0.1, 0.26, 0.03, 0.35, 0.01], "other_optical_frequencies_cm-1": [26, 69, 72, 102, 111, 125, 125, 138, 167, 179, 186, 209, 210, 238, 240, 253, 260, 270, 276, 296, 336, 340], "highest_polar_longitudinal_frequency_cm-1": 344}, "ground_state": {"method": "r²SCAN+rVV10", "program": "dft", "energy_above_hull_meV_per_atom": 30, "magnetic_order": "none"}, "notes_on_the_results": {"notes": ["Of the 34.2 that the ions add to the mean permittivity, 25.1 comes from the vibration at 34 cm⁻¹ (kinetic energy 62% Hf, 26% Sr and 12% S) and 4.14 from that at 144 cm⁻¹ (80% S and 19% Sr). The polar vibrations' mean frequency, weighted by what each adds and taken over inverse squares, is 39 cm⁻¹.", "The lowest optical vibration's kinetic energy is 99% Hf, and the highest one's 97% S.", "The structure's symmetry forbids piezoelectricity."], "on_the_method": {"known_error": "In our tests against measurements, in r²SCAN, electronic permittivities over 5, in transition metals' compounds, were typically 16% too high (12 crystals), and static ones from 20 to 40 were 16% off (20, mostly measured at room temperature)."}}, "run_times": {"this_property": ["r²SCAN+rVV10 finite-difference Γ-point phonons with their ground state (14 atoms, 48 k-points): 2.4 min on 16 vCPUs (Intel Xeon).", "r²SCAN DFPT permittivity and Born charges with their ground state (14 atoms, 48 k-points, further k-points of its own for the field's response): 37 s on 16 vCPUs (AMD EPYC).", "Together these used 48 vCPU-minutes."]}}